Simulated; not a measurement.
{"formula": "Au2ZrAl", "space_group": "Fm-3m", "property": "surface energy and work function", "of": {"face": "(1 1 1)", "terminations": ["Al, with Au at 0.95 Å beneath it as cut", "Au, with Zr at 0.95 Å beneath it as cut"]}, "method": {"name": "r²SCAN on a slab", "program": "dft", "known_error": "In our r²SCAN tests, work functions were 0.2 eV too low on average and up to 0.7 (37 faces of 16 crystals), and five elements' mean surface energies within 21% of measurement; compounds' are untested."}, "notes": ["The surface stress is rough: in our test on one face of a metal, it went from 0.8 to 1.9 N/m with the mesh and the thickness.", "The cut breaks 21.1 Au–Al (2.86 Å), 15.9 Au–Au (3.31 Å), 15.9 Zr–Al (3.31 Å) and 10.6 Au–Zr (2.86 Å) bonds per nm², for the two new faces together.", "The slab's two sides differ, so its energy and stress are their means, and any pair of numbers is in the order of the terminations.", "The slab is bare and stoichiometric. A learned potential (PET-OMat) chose its cut and starting positions, from which r²SCAN relaxed it, with its middle held. A reconstruction may have been missed, and no other thickness was tried.", "The values leave out spin–orbit coupling."], "values": {"mean_surface_energy_J_per_m2": 1.25, "work_function_eV": [4.74, 4.69], "mean_tensile_surface_stress_averaged_over_directions_N_per_m": 2.7, "outer_atoms_move_out_from_slab_middle_A": [{"Al": -0.3}, {"Au": -0.37}]}, "structure": {"cell": {"a": 6.61}, "sites": [["Au", "8c", 0.25, 0.25, 0.25], ["Zr", "4a", 0, 0, 0], ["Al", "4b", 0.5, 0.5, 0.5]], "relaxed_in": "r²SCAN", "starting_structure": "a calculated one from the Materials Cloud three-dimensional crystals database, as copied in the data set Massive Atomic Diversity", "slab": {"atoms": 16, "thickness_A": 15.3, "surface_cell": {"a": 4.67, "b": 4.67, "gamma": 120.0}}}, "ground_state": {"method": "r²SCAN", "program": "dft", "energy_above_hull_meV_per_atom": 39, "magnetic_order": "none"}, "notes_on_the_results": {"notes": ["Another cut of this face gives 1.31 J/m², as the mean of its two sides.", "Another cut of this face gives 1.3 J/m²."]}, "run_times": {"this_property": ["The learned potential PET-OMat, first guess at the structure, which DFT may not use (4 atoms): 12 s on 4 vCPUs (Intel Xeon).", "The learned potential PET-OMat, screening and relaxations of candidate slabs, 3 runs (at most 112 atoms): from 31 s (1 face) to 2.3 min (8 faces) on 16 vCPUs (AMD EPYC), summing to 3.6 min.", "r²SCAN relaxation in a fixed cell (28 atoms, 48 k-points, cell with vacuum, 7 steps): 3.0 min on 4 vCPUs (Intel Xeon 6975P-C).", "r²SCAN relaxation in a fixed cell, 5 runs (cell with vacuum): from 20 s (16 atoms, 64 k-points, 5 steps) to 2.0 min (32 atoms, 40 k-points, 6 steps) on 16 vCPUs (Intel Xeon), summing to 4.9 min.", "r²SCAN single point, 3 runs: from 18 s (4 atoms, 2,880 k-points) to 2.2 min (28 atoms, 108 k-points, cell with vacuum) on 4 vCPUs, summing to 3.5 min.", "r²SCAN single point, 6 runs: from 14 s (16 atoms, 144 k-points, cell with vacuum) to 57 s (32 atoms, 84 k-points, cell with vacuum) on 16 vCPUs, summing to 3.4 min.", "r²SCAN single point (4 atoms, 2,448 k-points): 46 s on 4 vCPUs (AMD EPYC 7R43).", "Together these used 3.7 vCPU-hours.", "These runs were for 6 cuts of its faces together."]}}